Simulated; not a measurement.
{"formula": "Rh2TiS4", "space_group": "C2/m", "property": "relaxed structure and formation energy", "method": {"name": "r²SCAN", "program": "dft", "known_error": "On compounds other than oxides and halides in our tests, it missed measured formation enthalpies by 0.06 eV per atom and volumes by 1.6% on average. Its competing phases and elements may have used any of our builds. Put on one zero, their energies agreed within 0.13 meV per atom in nine of ten, but about one magnetic run in fifty ended in another state."}, "notes": ["A learned potential took the relaxation's first steps, and DFT finished it. No distortion of lower symmetry was looked for, except any that an order of spins or orbitals brings, so the crystal may be unstable against one.", "The hull is built from a list of measured and predicted phases of these elements, in the same method. Most of those were relaxed by a learned potential and then loosely by DFT, which in a few left the potential's cell as it was.", "In our tests the cohesive energies of 22 transition metals missed by 0.4 eV per atom on average, and a compound carries its elements' errors in proportion.", "A label such as S1 counts that element's sites, in the structure's order.", "The formation energy is relative to fcc Rh, ω-Ti (lower in r²SCAN than its usual form) and orthorhombic S₈.", "Our list of phases has no other structure of this formula, so none was compared.", "r²SCAN can give a metal moments that are too large, or that the real one lacks, and can choose the wrong order."], "caution": "Some of these results are doubtful; see the notes after them.", "values": {"formation_energy_eV_per_atom": -0.909, "energy_above_hull_meV_per_atom": 75, "cohesive_energy_eV_per_atom": 4.82, "band_gap_eV": 0.0, "states_at_fermi_level_per_eV_per_atom": 0.12, "unenhanced_sommerfeld_coefficient_mJ_per_K2_per_mol_of_atoms": 0.28, "density_g_per_cm3": 5.34, "volume_Å3_per_atom": 16.98, "magnetic_order": "antiferromagnetic", "kind_of_order_is_decided_in_this_method": true, "net_moment_μB_per_formula_unit": 0.0, "dimensions_of_bonding": 3, "is_polar": false, "nearest_neighbours_Å": {"Rh–S": 2.34, "Ti–S": 2.46}, "neighbours": {"Rh": "6 S at 2.34 to 2.48 Å and 1 Ti at 2.87 Å [RhS₆ octahedron, angles 83 to 99°]", "Ti": "6 S (2 at 2.46 and 4 at 2.51 Å) and 2 Rh at 2.87 Å [TiS₆ octahedron]", "S1": "3 Rh (2 at 2.34 and 1 at 2.36 Å) and 1 Ti at 2.46 Å", "S2": "3 Rh (1 at 2.44 and 2 at 2.48 Å) and 2 Ti at 2.51 Å"}, "shortest_distances_of_other_pairs_Å": {"Rh–Rh": 3.45, "Ti–Ti": 3.48}, "lowest_mixture_of_other_formulas": [{"formula": "RhTi3S6", "space_group": "R-3", "share_of_atoms": 0.476, "formation_energy_eV_per_atom": -1.404, "structure_is_from": "Alexandria"}, {"formula": "Rh3S4", "space_group": "C2/m", "share_of_atoms": 0.391, "formation_energy_eV_per_atom": -0.619, "structure_is_from": "the Materials Project"}, {"formula": "Rh17S15", "space_group": "Pm-3m", "share_of_atoms": 0.133, "formation_energy_eV_per_atom": -0.553, "structure_is_from": "the Materials Project"}], "energy_above_that_mixture_meV_per_atom": 75}, "structure": {"cell": {"a": 12.587, "b": 3.484, "c": 6.194, "beta": 118.93}, "sites": [["Rh", "4i", 0.2606, 0, 0.2502], ["Ti", "2a", 0, 0, 0], ["S", "4i", 0.1353, 0, 0.8172], ["S", "4i", 0.3658, 0, 0.7008]], "relaxed_in": "r²SCAN", "before_relaxation": {"source": "a calculated one from the Alexandria database", "space_group": "C2/m", "cell": {"a": 12.523, "b": 3.469, "c": 6.287, "beta": 119.63}, "sites": [["Rh", "4i", 0.2618, 0, 0.2506], ["Ti", "2a", 0, 0, 0], ["S", "4i", 0.1322, 0, 0.8154], ["S", "4i", 0.3688, 0, 0.702]]}}, "notes_on_the_results": {"notes": ["The states at the Fermi level are averaged over about 0.1 eV. Its bands overlap so little that this average may be what gives it most of them, so they and the Sommerfeld coefficient are only rough.", "Through its 6 S, Rh shares a face with 1 Ti, edges with 6 Rh, and corners with 6 Ti. Through its 6 S, Ti shares faces with 2 Rh, edges with 2 Ti, and corners with 12 Rh.", "It has no gap, as the valence and conduction bands overlap, by at least 0.14 eV.", "Its bands, in r²SCAN, touch or overlap only slightly, and that functional can close a real gap."]}, "run_times": {"relaxation_and_ground_state": ["The learned potential PET-MAD, first guess at the structure, which DFT may not use (7 atoms): 15 s on 4 vCPUs (Intel Xeon).", "r²SCAN single point, 5 runs (7 atoms): from 10 s (96 k-points, spin-polarised) to 27 s (360 k-points, spin-polarised, light settings) on 4 vCPUs (Intel Xeon), summing to 94 s.", "r²SCAN single point, 9 runs (spin-polarised): from 8 s (14 atoms, 180 k-points, light settings) to 34 s (28 atoms, 72 k-points, light settings) on 16 vCPUs (Intel Xeon), summing to 2.6 min.", "r²SCAN relaxation, 2 runs (spin-polarised): 18 s (14 atoms, 162 k-points, 6 steps) and 28 s (7 atoms, 324 k-points, 7 steps) on 16 vCPUs (Intel Xeon).", "r²SCAN single point with band energies, 2 runs (14 atoms, 360 k-points, spin-polarised): 27 s (bands at 20 k-points) and 62 s (bands at 274 k-points) on 16 vCPUs (Intel Xeon).", "Together these used 84 vCPU-minutes."]}}